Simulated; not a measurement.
{"formula": "BaH2Te2O8", "space_group": "P2_1/c", "property": "electric field gradients and quadrupole couplings", "method": {"name": "r²SCAN", "program": "dft", "known_error": "In our tests on 74 crystals, 83 quadrupole couplings of various elements lay typically 10% from the measured ones, and within 25% four times in five, though small ones can be far off."}, "notes": ["The gradients are for atoms at rest. Vzz is the tensor's principal value of largest size. A coupling is the size of eQVzz/h, for the isotope's tabulated quadrupole moment Q (Stone, IAEA, INDC(NDS)-0833, 2021). A site's number counts its element's sites in the structure's order.", "Spin–orbit coupling is left out, which can move the gradients at and beside Te. In our tests it moved some heavy elements' by next to nothing, and Bi's in Bi₂Se₃ by over half.", "Our tests had no ²H. Where water or a CH₃, NH₃ or NH₄ group turns, a measured coupling is an average, and can be far smaller.", "The remaining notes are on the crystal's structure and ground state.", "The gap in r²SCAN is typically 20 to 30% too narrow, by our tests."], "caution": "Some of these results are doubtful; see the notes after them.", "structure": {"cell": {"a": 5.064, "b": 15.349, "c": 8.753, "beta": 90.34}, "sites": [["Ba", "4e", 0.2393, 0.1269, 0.3039], ["H", "4e", 0.0994, 0.7097, 0.4755], ["H", "4e", 0.2923, 0.5544, 0.4219], ["Te", "4e", 0.2098, 0.6529, 0.8471], ["Te", "4e", 0.2972, 0.0913, 0.8207], ["O", "4e", 0.0283, 0.6576, 0.6441], ["O", "4e", 0.0699, 0.7311, 0.3705], ["O", "4e", 0.1167, 0.0865, 0.6184], ["O", "4e", 0.1676, 0.5257, 0.349], ["O", "4e", 0.296, 0.644, 0.0488], ["O", "4e", 0.3858, 0.5446, 0.7785], ["O", "4e", 0.4199, 0.1039, 0.0159], ["O", "4e", 0.4715, 0.1999, 0.7457]], "relaxed_in": "r²SCAN", "starting_structure": "a measured one from the Crystallography Open Database"}, "values": {"sites": {"Ba": {"Vzz_1e21_V_per_m2": -9.27, "asymmetry": 0.32, "isotope": "137Ba", "quadrupole_coupling_size_MHz": 52.9, "highest_NQR_line_MHz": 26.9}, "H1": {"Vzz_1e21_V_per_m2": 3.25, "asymmetry": 0.12, "isotope": "2H", "quadrupole_coupling_size_MHz": 0.225, "highest_NQR_line_MHz": 0.175}, "H2": {"Vzz_1e21_V_per_m2": 2.9, "asymmetry": 0.14, "isotope": "2H", "quadrupole_coupling_size_MHz": 0.2, "highest_NQR_line_MHz": 0.157}, "Te1": {"Vzz_1e21_V_per_m2": -13.5, "asymmetry": 0.15}, "Te2": {"Vzz_1e21_V_per_m2": -13.6, "asymmetry": 0.3}, "O1": {"Vzz_1e21_V_per_m2": -11.3, "asymmetry": 0.95, "Vzz_axis": "at 90° to the line to its nearest atom, an H", "isotope": "17O", "quadrupole_coupling_size_MHz": 7.0, "highest_NQR_line_MHz": 1.87}, "O2": {"Vzz_1e21_V_per_m2": -11.8, "asymmetry": 0.97, "Vzz_axis": "at 89° to the line to its nearest atom, an H", "isotope": "17O", "quadrupole_coupling_size_MHz": 7.31, "highest_NQR_line_MHz": 1.94}, "O3": {"Vzz_1e21_V_per_m2": -10.8, "asymmetry": 0.97, "isotope": "17O", "quadrupole_coupling_size_MHz": 6.68, "highest_NQR_line_MHz": 1.78}, "O4": {"Vzz_1e21_V_per_m2": -13.0, "asymmetry": 0.81, "Vzz_axis": "at 89° to the line to its nearest atom, an H", "isotope": "17O", "quadrupole_coupling_size_MHz": 8.06, "highest_NQR_line_MHz": 2.2}, "O5": {"Vzz_1e21_V_per_m2": 14.8, "asymmetry": 0.17, "Vzz_axis": "towards a neighbouring Te", "isotope": "17O", "quadrupole_coupling_size_MHz": 9.14, "highest_NQR_line_MHz": 2.73}, "O6": {"Vzz_1e21_V_per_m2": -11.2, "asymmetry": 0.9, "Vzz_axis": "at 89° to its shortest bond (to Te)", "isotope": "17O", "quadrupole_coupling_size_MHz": 6.95, "highest_NQR_line_MHz": 1.87}, "O7": {"Vzz_1e21_V_per_m2": 15.1, "asymmetry": 0.21, "Vzz_axis": "towards a neighbouring Te", "isotope": "17O", "quadrupole_coupling_size_MHz": 9.32, "highest_NQR_line_MHz": 2.77}, "O8": {"Vzz_1e21_V_per_m2": -11.8, "asymmetry": 0.91, "Vzz_axis": "at 90° to its shortest bond (to Te)", "isotope": "17O", "quadrupole_coupling_size_MHz": 7.28, "highest_NQR_line_MHz": 1.95}}}, "ground_state": {"method": "r²SCAN", "program": "dft", "energy_above_hull_meV_per_atom": 0, "magnetic_order": "none"}, "notes_on_the_results": {"notes": ["By Löwdin's projections, O4's p orbital along the axis of Vzz holds 1.90 electrons, and the two across it 1.56 each on average; O5's p orbital along the axis of Vzz holds 1.42 electrons, and the two across it 1.81 each on average; O7's p orbital along the axis of Vzz holds 1.42 electrons, and the two across it 1.82 each on average. These counts move charge from anions to cations, so they compare only between sites with like neighbours, and to about 0.03 electron. In our tests such counts followed large changes of a gradient, but not always those of about 10%.", "Where the asymmetry is near 1, Vzz's sign and axis say little."]}, "run_times": {"this_property": ["r²SCAN single point with electric field gradients (52 atoms, 60 k-points): 33 s on 16 vCPUs (AMD EPYC).", "r²SCAN single point (52 atoms, 60 k-points): 53 s on 16 vCPUs (AMD EPYC).", "Together these used 23 vCPU-minutes."]}}